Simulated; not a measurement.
{"formula": "BiSiTe3", "space_group": "R-3", "property": "band gap under pressure", "method": {"name": "r²SCAN+rVV10, from cells of slightly less and more volume with the shape and atoms relaxed, at 0 K", "program": "dft", "known_error": "In our tests of r²SCAN on nine mostly stiff crystals without moments, the gap's dE/d ln V was on average 1.0 eV from the measured one and its dE/dP 7 meV per GPa, though a soft crystal's error per GPa can be many times that."}, "notes": ["Its molecules, chains or layers are only weakly bound to one another, so the modulus, and any slope per GPa, is rough.", "The remaining notes are on the crystal's structure and ground state.", "The ground state's two gaps alone don't show whether spin–orbit coupling has inverted the bands.", "Without spin–orbit coupling, the gap in r²SCAN+rVV10 of a compound of Pb, Bi or Po can be far wider than the real one, as it is in PbTe and Bi₂Te₃.", "With spin–orbit coupling a gap in r²SCAN+rVV10 is usually too narrow, unless the bands are inverted, so it needn't be nearer the real one than the gap without."], "caution": "Some of these results are doubtful; see the notes after them.", "values": {"gap_slope_with_pressure_meV_per_GPa": -142, "gap_slope_with_log_volume_eV": 2.93, "least_direct_gap_slope_with_log_volume_eV": 2.93, "hydrostatic_bulk_modulus_GPa": 20.7}, "structure": {"cell": {"a": 7.302, "c": 21.84}, "sites": [["Bi", "6c", 0, 0, 0.1671], ["Si", "6c", 0, 0, 0.4471], ["Te", "18f", 0.002, 0.3272, 0.591]], "relaxed_in": "r²SCAN+rVV10", "starting_structure": "a calculated one from the Open Quantum Materials Database"}, "ground_state": {"method": "r²SCAN+rVV10", "program": "dft", "energy_above_hull_meV_per_atom": 0, "band_gap_eV": 1.02, "band_gap_with_spin_orbit_eV": 0.29, "magnetic_order": "none"}, "notes_on_the_results": {"notes": ["With 2% less and more volume (steps of 0.02 in ln V), and the shape and atoms relaxed, the pressure changes by +0.46 and −0.37 GPa, which is a bulk modulus of 20.7 GPa. Each 1% of volume changes a by 0.15% and c by 0.70%.", "The r²SCAN+rVV10 gap changes by −60 meV when squeezed and by +57 meV when stretched, so dE/d ln V is 2.93 eV and dE/dP is −141.7 meV per GPa.", "The gap stays direct, so the least direct gap has nearly the same slope.", "Spin–orbit coupling more than halves the gap in r²SCAN+rVV10, so these values, which leave it out, may be far off."]}, "run_times": {"this_property": ["r²SCAN+rVV10 relaxation in a fixed cell, 7 runs (10 atoms, 5×5×5 k-mesh): from 7 s (1 step) to 14 s (5 steps) on 16 vCPUs, summing to 71 s.", "r²SCAN+rVV10 single point with band energies, 3 runs (10 atoms): from 9 s to 11 s (both of those: 32 k-points, bands at 15 k-points) on 4 vCPUs (AMD EPYC), summing to 30 s.", "Together these used 21 vCPU-minutes."]}}